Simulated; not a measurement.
{"formula": "AuCrSnS3", "space_group": "Cmcm", "property": "electric field gradients and quadrupole couplings", "method": {"name": "r²SCAN", "program": "dft", "known_error": "These runs use the DFT code's usual PAW data, as the ground state did."}, "notes": ["The gradients are for atoms at rest. Vzz is the tensor's principal value of largest size. A coupling is the size of eQVzz/h, for the isotope's tabulated quadrupole moment Q (Stone, IAEA, INDC(NDS)-0833, 2021). A site's number counts its element's sites in the structure's order.", "Spin–orbit coupling is left out, which can move the gradients at and beside Au and Sn. In our tests it moved some heavy elements' by next to nothing, and Bi's in Bi₂Se₃ by over half.", "The gradients are those of the magnetic state, whose order, uneven filling of the orbitals or slight distortion can give a site a gradient or an asymmetry that the structure's symmetry forbids. Where it makes a site's atoms differ, the largest is given. An NQR line leaves out the hyperfine field of that order, which would split it.", "The remaining notes are on the crystal's structure and ground state.", "r²SCAN can choose the wrong magnetic order, or give one to a crystal that really has none."], "caution": "The crystal's structure or ground state is in some doubt; see the notes after the results.", "structure": {"cell": {"a": 3.634, "b": 14.155, "c": 9.679}, "sites": [["Au", "4c", 0, 0.3336, 0.25], ["Cr", "4a", 0, 0, 0], ["Sn", "4c", 0, 0.6766, 0.25], ["S", "4c", 0, 0.043, 0.25], ["S", "8f", 0, 0.3865, 0.02]], "relaxed_in": "r²SCAN", "starting_structure": "a calculated one from the Open Quantum Materials Database"}, "values": {"sites": {"Au": {"Vzz_1e21_V_per_m2": -41.4, "asymmetry": 0.12, "Vzz_axis": "along c", "isotope": "197Au", "quadrupole_coupling_size_MHz": 548, "highest_NQR_line_MHz": 275}, "Cr": {"Vzz_1e21_V_per_m2": 4.47, "asymmetry": 0.25, "isotope": "53Cr", "quadrupole_coupling_size_MHz": 16.2, "highest_NQR_line_MHz": 8.19}, "Sn": {"Vzz_1e21_V_per_m2": -14.7, "asymmetry": 0.6}, "S1": {"Vzz_1e21_V_per_m2": -1.67, "asymmetry": 0.37, "isotope": "33S", "quadrupole_coupling_size_MHz": 2.8, "highest_NQR_line_MHz": 1.43}, "S2": {"Vzz_1e21_V_per_m2": 5.44, "asymmetry": 0.11, "isotope": "33S", "quadrupole_coupling_size_MHz": 9.13, "highest_NQR_line_MHz": 4.58}}}, "ground_state": {"method": "r²SCAN", "program": "dft", "energy_above_hull_meV_per_atom": 78, "magnetic_order": "antiferromagnetic"}, "notes_on_the_results": {"notes": ["By Löwdin's projections in the DFT code, Au's d orbitals hold 9.64 electrons, and dxy + dx²−y² − (dxz + dyz)/2 − dz² is +0.13, with z along the axis of Vzz. These counts move charge from anions to cations, so they compare only between sites with like neighbours, and to about 0.03 electron. A positive imbalance makes Vzz more positive, but uneven p orbitals, which aren't counted, often outweigh it.", "The gradient at Au is less sure than the known error says. Those of linear gold(I) were 11 to 38% too small, and those of square-planar gold(III) up to 1.9 mm/s off, most of all where the measured one is near zero.", "The remaining notes are on the crystal's structure and ground state.", "Without a U, the gap in r²SCAN of a compound with moments on an open d shell can be several times too narrow."]}, "run_times": {"this_property": ["r²SCAN single point with electric field gradients (24 atoms, 216 k-points, spin-polarised): 2.4 min on 16 vCPUs (Intel Xeon).", "r²SCAN single point (24 atoms, 216 k-points, spin-polarised): 86 s on 16 vCPUs (AMD EPYC).", "Together these used 61 vCPU-minutes."]}}